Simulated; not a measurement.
{"formula": "Fe3GaAl", "space_group": "R-3m", "property": "electric field gradients and quadrupole couplings", "method": {"name": "r²SCAN", "program": "dft", "known_error": "In our tests on 74 crystals, none a known magnet or with a U, 83 quadrupole couplings lay typically 10% from the measured ones, but small ones can be far off, and in four salts with nearly degenerate d orbitals Fe's Mössbauer splittings were mostly 1.6 to 3 times too large."}, "notes": ["The gradients are for atoms at rest. Vzz is the tensor's principal value of largest size. A coupling is the size of eQVzz/h, for the isotope's tabulated quadrupole moment Q (Stone, IAEA, INDC(NDS)-0833, 2021).", "The gradients are those of the magnetic state, whose order, uneven filling of the orbitals or slight distortion can give a site a gradient or an asymmetry that the structure's symmetry forbids. Where it makes a site's atoms differ, the largest is given. An NQR line leaves out the hyperfine field of that order, which would split it.", "The remaining notes are on the crystal's structure and ground state.", "r²SCAN puts the magnetic metals Cr, Fe and Co too low in energy beside many of their compounds, so one that has been made can seem unstable, most of all where that element is among its competing phases.", "r²SCAN can give a metal moments that are too large, or that the real one lacks, and can choose the wrong order."], "caution": "Some of these results are doubtful; see the notes after them.", "structure": {"cell": {"a": 5.008, "c": 18.861}, "sites": [["Fe", "18h", 0.1658, 0.8342, 0.4439], ["Ga", "6c", 0, 0, 0.3321], ["Al", "6c", 0, 0, 0.1031]], "relaxed_in": "r²SCAN", "starting_structure": "a calculated one from the Alexandria database"}, "values": {"sites": {"Fe": {"Vzz_1e21_V_per_m2": -4.32, "asymmetry": 0.32}, "Ga": {"Vzz_1e21_V_per_m2": -13.9, "asymmetry": 0.0, "isotope": "69Ga", "quadrupole_coupling_size_MHz": 57.5, "highest_NQR_line_MHz": 28.7}, "Al": {"Vzz_1e21_V_per_m2": 4.1, "asymmetry": 0.0, "Vzz_axis": "along c", "isotope": "27Al", "quadrupole_coupling_size_MHz": 14.5, "highest_NQR_line_MHz": 4.36}}}, "ground_state": {"method": "r²SCAN", "program": "dft", "energy_above_hull_meV_per_atom": 110, "magnetic_order": "ferromagnetic"}, "notes_on_the_results": {"notes": ["By Löwdin's projections, Al's p orbital along the axis of Vzz holds 0.66 electrons, and the two across it 0.88 each on average. These counts move charge from anions to cations, so they compare only between sites with like neighbours, and to about 0.03 electron. In our tests such counts followed large changes of a gradient, but not always those of about 10%.", "At Fe and Ga, a coarser mesh of k-points may change the gradient by up to a quarter, or by 0.04 × 10²¹ V/m² where it is small."]}, "run_times": {"this_property": ["r²SCAN single point with electric field gradients, 2 runs (10 atoms, spin-polarised): 35 s (1,600 k-points) and 60 s (3,584 k-points) on 16 vCPUs (AMD EPYC).", "r²SCAN single point (10 atoms, 800 k-points, spin-polarised): 25 s on 16 vCPUs (AMD EPYC).", "Together these used 32 vCPU-minutes."]}}